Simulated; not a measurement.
{"formula": "CaGaNbO5", "space_group": "C2/c", "property": "Bader charges", "method": {"name": "r²SCAN, with Bader's analysis of the density", "program": "our DFT code", "known_error": "In our tests on over 100 crystals, our DFT code's and VASP's mean charges of an element differed by 0.01 e in the median, and by about 0.3 e at most, in perchlorates, where our DFT code's match a calculation with all the electrons."}, "notes": ["Sites are numbered by element in the order of the structure's list, and are given only where an element's atoms differ by 0.05 e or more.", "A Bader charge is not an oxidation state: in a salt it's usually smaller, and in an alloy it also counts how the atoms share the space.", "Our own script averages the atoms' charges, and gives any maximum of the density on a bond between two like atoms of a non-metal or metalloid to those atoms.", "The remaining notes are on the crystal's structure and ground state.", "In a wide-gap oxide of Ti, V, Nb, Ta, Mo or W, the gap in r²SCAN is typically 0 to 15% below the measured edge of absorption, by our tests."], "values": {"mean_charges_e": {"Ca": 1.65, "Ga": 1.95, "Nb": 2.93, "O": -1.31}, "charges_of_unlike_sites_e": {"O1": -1.26, "O2": -1.33, "O3": -1.31}, "mean_basin_volumes_Å3": {"Ca": 12.7, "Ga": 8.7, "Nb": 8.8, "O": 14.7}}, "structure": {"cell": {"a": 6.75, "b": 9.074, "c": 7.417, "beta": 114.17}, "sites": [["Ca", "4e", 0, 0.3299, 0.25], ["Ga", "4e", 0, 0.6841, 0.25], ["Nb", "4a", 0, 0, 0], ["O", "4e", 0, 0.0715, 0.25], ["O", "8f", 0.1066, 0.2025, 0.6058], ["O", "8f", 0.1934, 0.4464, 0.9195]], "relaxed_in": "r²SCAN", "starting_structure": "a calculated one from the Alexandria database"}, "ground_state": {"method": "r²SCAN", "program": "our DFT code", "energy_above_hull_meV_per_atom": 29, "magnetic_order": "none"}, "run_times": {"this_property": ["Our DFT code, r²SCAN single point with Bader charges (16 atoms, 192 k-points): 9 s on 16 vCPUs (AMD EPYC)."]}}